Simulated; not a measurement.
{"material": "TiAl(101) on YF₃(111) (β-YF₃ structure)", "family": "metal films on oxides and halides", "design": {"metal": "TiAl(101)", "substrate": "YF3(111)"}, "interface": "TiAl(101) on YF₃(111) (β-YF₃ structure)", "metal_structure": "L1₀", "model": "A clean film on a clean face, at 0 K. It is strained to a common cell with at least six of its atoms to a layer, and never to a smaller one or a multiple of that, even where the two lattices match, so it usually meets the face at many different sites. The work of adhesion is the work to part them, or twice the metal's surface energy if that is less. The contact angle follows from it by the Young–Dupré equation.", "method": "r²SCAN+rVV10 with PAW at 450 eV, in the DFT code. The learned potential PET-MAD searched for the face's reconstruction and the film's placing, and DFT relaxed the lowest that it found, with the ceramic's lower half held and the film's outer layers rigid. There is no dipole correction. Each material's crystal and surface energy, and an insulator's band edges, were calculated once beforehand, and aren't among this design's timed runs.", "check_against_measurements": {"summary": "The work of adhesion was compared with published wetting, mostly read at second hand (Harding 1970, Ogino 1973, Li 1992, Gladkikh 2015, and others). Nearly all is of liquid drops, whose works were divided by 0.78, the median ratio of the liquids' measured tensions to the calculated surface energies. On 46 pairs, changes were 0.73 J/m² off, against 0.84 for predicting none, but changes of substrate alone were no better than predicting none, and Fe, Co and Ni on silica came out about 1 J/m² too low. So the least change is supported only for a change of metal. A single contact angle, fitted to all pairs, does better, at 0.60. Pairs that reacted in the laboratory were left out, though some are allowed here, such as Ti on MgO. The angle was not scored, and the height and the barrier are unchecked. Three pairs that were found later, on Y₂O₃ and BaTiO₃, were missed by 0.4 to 0.6 J/m², and leave those figures nearly as they are. Only 16 of the listed crystals were compared, so the rest are unchecked, as are films of Sb, Bi and compounds.", "properties": {"work of adhesion": {"bar": "missed, with an error in a change of 0.73 J/m² where at most 0.45 was allowed, and 73% of signs right where 80% were needed", "least_change_taken_as_resolved": "0.8 J/m²"}}, "failed": {"a work of adhesion's change between two substrates": "an error in a change of 0.68 J/m², against a bar of 0.45 and 0.60 for predicting no change"}}, "known_limit": "The work to part is the strained film's, while the metal's surface energy is the unstrained one. The contact angle, the cap on the work of adhesion and any interface energy therefore mix the two, and may be biased where the strain changes the film's area by over 5%, as it does in this cell. The size of that bias wasn't calculated.", "warnings": ["The film is perfectly ordered, and none of its elements is let gather at a face. Its contact angle is only formal."], "work_of_adhesion_J_per_m2": 0.89, "work_to_part_J_per_m2": 0.89, "work_to_part_before_sides_relax_J_per_m2": 1.48, "work_to_part_by_PET_MAD_J_per_m2": 0.85, "given_back_as_sides_relax_J_per_m2": {"film": 0.14, "ceramic": 0.45}, "contact_angle_degrees": 124, "metal_surface_energy_J_per_m2": 2.05, "ceramic_surface_energy_mean_of_both_faces_J_per_m2": 0.97, "first_layer_above_highest_ceramic_atom_angstrom": 1.74, "first_layer_to_nearest_ceramic_atom": {"Al–F": {"least_angstrom": 1.92, "mean_angstrom": 2.94, "film_atoms": 8, "film_atoms_near_the_least": 1, "near_means_within_angstrom": 0.35}, "Al–Y": {"least_angstrom": 3.02, "mean_angstrom": 3.58, "film_atoms": 8, "film_atoms_near_the_least": 2, "near_means_within_angstrom": 0.35}, "Ti–F": {"least_angstrom": 2.04, "mean_angstrom": 2.35, "film_atoms": 8, "film_atoms_near_the_least": 6, "near_means_within_angstrom": 0.35}, "Ti–Y": {"least_angstrom": 3.21, "mean_angstrom": 3.56, "film_atoms": 8, "film_atoms_near_the_least": 3, "near_means_within_angstrom": 0.35}}, "in_the_top_angstrom_of_a_cell_of_the_bare_face": "4 F", "area_angstrom2": 119.0, "film_principal_strains": [0.0656, 0.0089], "angle_as_laid_between_film_shortest_in_plane_bond_and_face_shortest_repeat_degrees": 40.3, "k_mesh": [4, 2, 1], "electron_barrier_with_HSE06_edges_eV": 3.33, "ceramic_HSE06_gap_on_its_mesh_eV": 10.32, "barrier_range_over_the_middle_atoms_eV": 0.73, "barrier_definition": "The bulk's HSE06 conduction edge, lined up on the electrostatic potential at the slab's middle atoms, less the slab's r²SCAN+rVV10 Fermi level. The range is the span of those atoms' line-ups. That span is between single sites of a thin, relaxed slab, and isn't the mean's error. In 173 test designs the innermost atoms alone moved the mean by at most about 0.25 eV.", "bulk_HSE06_and_r2SCAN_edges_seconds_on_16_CPUs": 31, "crystals": ["YF₃ is indexed in Pnma, with a = 6.364 Å, b = 6.838 Å, c = 4.347 Å, as DFT relaxed it. It started from the Crystallography Open Database's entry 4124705, which PET-MAD relaxed first.", "TiAl is indexed in P4/mmm, with a = 2.806 Å, c = 4.057 Å, as DFT relaxed it. It started from the Materials Project's entry mp-1953, which PET-MAD relaxed first."], "structure_relaxed_by_PET_MAD": {"cell_angstrom": [[7.707, 0.0, 0.0], [-2.804, 15.446, 0.0], [0.0, 0.0, 29.057]], "elements": ["F", "F", "F", "F", "F", "F", "F", "F", "Y", "Y", "F", "F", "F", "F", "Y", "Y", "Y", "Y", "F", "F", "F", "F", "Y", "Y", "F", "F", "F", "F", "F", "F", "F", "F", "F", "F", "F", "F", "F", "F", "F", "F", "Y", "Y", "F", "F", "F", "F", "Y", "Y", "Y", "Y", "F", "F", "F", "F", "Y", "Y", "F", "F", "F", "F", "F", "F", "F", "F", "F", "F", "F", "F", "F", "F", "F", "F", "Y", "Y", "F", "F", "F", "F", "Y", "Y", "Y", "Y", "F", "F", "F", "F", "Y", "Y", "F", "F", "F", "F", "F", "F", "F", "F", "Ti", "Ti", "Ti", "Ti", "Ti", "Ti", "Ti", "Ti", "Al", "Al", "Al", "Al", "Al", "Al", "Al", "Al", "Ti", "Ti", "Ti", "Ti", "Ti", "Ti", "Ti", "Ti", "Al", "Al", "Al", "Al", "Al", "Al", "Al", "Al", "Ti", "Ti", "Ti", "Ti", "Ti", "Ti", "Ti", "Ti", "Al", "Al", "Al", "Al", "Al", "Al", "Al", "Al", "Ti", "Ti", "Ti", "Ti", "Ti", "Ti", "Ti", "Ti", "Al", "Al", "Al", "Al", "Al", "Al", "Al", "Al"], "positions_angstrom": [[-0.987, 6.795, 5.5], [1.465, 14.518, 5.5], [1.054, 1.328, 5.818], [3.506, 9.052, 5.818], [6.737, 3.662, 6.091], [1.482, 11.386, 6.091], [4.523, 5.338, 6.112], [-0.733, 13.062, 6.112], [4.762, 7.451, 6.529], [-0.494, 15.174, 6.529], [2.615, 3.462, 6.693], [5.067, 11.185, 6.693], [4.141, 1.261, 6.56], [-1.115, 8.984, 6.56], [0.454, 7.324, 7.004], [2.905, 15.047, 7.004], [4.776, 3.373, 7.166], [-0.479, 11.096, 7.166], [6.476, 1.601, 7.388], [1.22, 9.324, 7.388], [2.681, 6.955, 7.369], [-2.574, 14.678, 7.369], [0.62, 2.959, 7.475], [3.072, 10.682, 7.475], [0.86, 5.274, 7.773], [3.312, 12.997, 7.773], [6.22, 6.739, 8.098], [0.965, 14.462, 8.098], [2.011, 1.221, 8.188], [4.463, 8.944, 8.188], [6.459, 3.982, 8.595], [1.204, 11.705, 8.595], [4.11, 4.926, 8.676], [-1.146, 12.649, 8.676], [0.817, 7.484, 9.17], [3.269, 15.207, 9.17], [4.42, 2.166, 9.217], [-0.836, 9.89, 9.217], [1.962, 3.548, 9.325], [4.414, 11.272, 9.325], [2.243, 5.787, 9.659], [4.695, 13.51, 9.659], [0.08, 1.859, 9.786], [2.531, 9.582, 9.786], [4.093, 7.111, 9.885], [-1.162, 14.834, 9.885], [5.788, 5.578, 10.058], [0.533, 13.301, 10.058], [2.269, 1.577, 10.375], [4.718, 9.29, 10.382], [-1.287, 7.72, 10.66], [1.157, 15.483, 10.642], [0.279, 5.264, 10.806], [2.759, 12.967, 10.716], [5.838, 1.375, 10.751], [0.578, 9.1, 10.792], [6.065, 3.614, 11.218], [0.863, 11.301, 11.143], [3.666, 4.986, 11.252], [-1.542, 12.672, 11.261], [1.944, 7.299, 11.385], [4.429, 15.082, 11.331], [4.006, 2.307, 11.731], [-1.299, 9.93, 11.874], [1.686, 3.174, 12.085], [4.124, 10.888, 11.989], [5.864, 5.78, 12.376], [0.878, 13.603, 12.285], [1.818, 0.503, 12.372], [4.286, 8.081, 12.384], [7.16, 1.908, 12.615], [1.984, 9.608, 12.705], [-0.196, 4.148, 12.921], [2.273, 11.888, 12.863], [5.41, 0.226, 13.024], [0.107, 7.952, 12.991], [1.766, 5.346, 13.288], [4.109, 13.266, 13.107], [3.568, 3.944, 13.242], [-1.822, 11.662, 13.307], [2.255, 7.57, 13.603], [4.789, 15.34, 13.527], [3.927, 6.089, 14.257], [-1.243, 13.816, 13.78], [5.554, 3.804, 14.295], [0.296, 11.45, 13.728], [5.863, 7.503, 13.892], [0.618, 15.237, 13.827], [3.459, 1.987, 14.111], [-1.558, 9.684, 14.526], [0.317, 2.949, 14.791], [3.909, 11.348, 14.591], [-0.481, 5.779, 14.405], [1.843, 13.437, 14.59], [1.554, 0.615, 14.959], [3.875, 8.621, 14.742], [5.001, 17.457, 16.569], [2.768, 19.366, 16.485], [7.201, 15.503, 16.838], [3.583, 25.204, 16.58], [0.502, 21.311, 16.666], [1.301, 27.138, 16.584], [5.861, 23.296, 16.912], [-1.064, 29.097, 16.607], [1.6, 30.01, 16.793], [2.252, 16.461, 16.665], [3.942, 28.091, 16.723], [3.171, 22.362, 16.879], [7.826, 18.556, 16.737], [0.79, 24.231, 16.653], [5.534, 20.532, 16.711], [6.263, 26.116, 16.732], [-0.028, 30.347, 19.016], [8.258, 16.839, 18.979], [2.284, 28.424, 18.985], [1.406, 22.655, 18.977], [6.006, 18.757, 18.891], [6.857, 24.569, 19.034], [3.757, 20.7, 18.92], [4.57, 26.478, 18.977], [5.495, 15.895, 18.954], [3.284, 17.805, 18.88], [5.018, 29.345, 18.976], [4.116, 23.647, 19.003], [1.056, 19.751, 18.938], [1.875, 25.54, 18.904], [6.487, 21.637, 18.994], [-0.418, 27.46, 18.912], [3.862, 16.203, 21.249], [1.584, 18.134, 21.249], [3.335, 29.718, 21.249], [2.46, 23.926, 21.249], [7.014, 20.064, 21.249], [0.183, 25.857, 21.249], [4.737, 21.995, 21.249], [5.612, 27.788, 21.249], [6.577, 17.168, 21.249], [4.299, 19.099, 21.249], [6.05, 30.684, 21.249], [5.175, 24.891, 21.249], [2.022, 21.03, 21.249], [2.898, 26.822, 21.249], [7.452, 22.961, 21.249], [0.62, 28.753, 21.249], [4.882, 17.453, 23.557], [2.605, 19.383, 23.557], [7.159, 15.522, 23.557], [3.48, 25.176, 23.557], [0.327, 21.314, 23.557], [1.203, 27.107, 23.557], [5.757, 23.245, 23.557], [-1.074, 29.037, 23.557], [1.64, 30.003, 23.557], [2.167, 16.487, 23.557], [3.918, 28.072, 23.557], [3.042, 22.28, 23.557], [7.597, 18.418, 23.557], [0.765, 24.21, 23.557], [5.32, 20.349, 23.557], [6.195, 26.141, 23.557]]}, "structure_relaxed_by_DFT": {"cell_angstrom": [[7.707, 0.0, 0.0], [-2.804, 15.446, 0.0], [0.0, 0.0, 29.057]], "elements": ["F", "F", "F", "F", "F", "F", "F", "F", "Y", "Y", "F", "F", "F", "F", "Y", "Y", "Y", "Y", "F", "F", "F", "F", "Y", "Y", "F", "F", "F", "F", "F", "F", "F", "F", "F", "F", "F", "F", "F", "F", "F", "F", "Y", "Y", "F", "F", "F", "F", "Y", "Y", "Y", "Y", "F", "F", "F", "F", "Y", "Y", "F", "F", "F", "F", "F", "F", "F", "F", "F", "F", "F", "F", "F", "F", "F", "F", "Y", "Y", "F", "F", "F", "F", "Y", "Y", "Y", "Y", "F", "F", "F", "F", "Y", "Y", "F", "F", "F", "F", "F", "F", "F", "F", "Ti", "Ti", "Ti", "Ti", "Ti", "Ti", "Ti", "Ti", "Al", "Al", "Al", "Al", "Al", "Al", "Al", "Al", "Ti", "Ti", "Ti", "Ti", "Ti", "Ti", "Ti", "Ti", "Al", "Al", "Al", "Al", "Al", "Al", "Al", "Al", "Ti", "Ti", "Ti", "Ti", "Ti", "Ti", "Ti", "Ti", "Al", "Al", "Al", "Al", "Al", "Al", "Al", "Al", "Ti", "Ti", "Ti", "Ti", "Ti", "Ti", "Ti", "Ti", "Al", "Al", "Al", "Al", "Al", "Al", "Al", "Al"], "positions_angstrom": [[-0.987, 6.795, 5.5], [1.465, 14.518, 5.5], [1.054, 1.328, 5.818], [3.506, 9.052, 5.818], [6.737, 3.662, 6.091], [1.482, 11.386, 6.091], [4.523, 5.338, 6.112], [-0.733, 13.062, 6.112], [4.762, 7.451, 6.529], [-0.494, 15.174, 6.529], [2.615, 3.462, 6.693], [5.067, 11.185, 6.693], [4.141, 1.261, 6.56], [-1.115, 8.984, 6.56], [0.454, 7.324, 7.004], [2.905, 15.047, 7.004], [4.776, 3.373, 7.166], [-0.479, 11.096, 7.166], [6.476, 1.601, 7.388], [1.22, 9.324, 7.388], [2.681, 6.955, 7.369], [-2.574, 14.678, 7.369], [0.62, 2.959, 7.475], [3.072, 10.682, 7.475], [0.86, 5.274, 7.773], [3.312, 12.997, 7.773], [6.22, 6.739, 8.098], [0.965, 14.462, 8.098], [2.011, 1.221, 8.188], [4.463, 8.944, 8.188], [6.459, 3.982, 8.595], [1.204, 11.705, 8.595], [4.11, 4.926, 8.676], [-1.146, 12.649, 8.676], [0.817, 7.484, 9.17], [3.269, 15.207, 9.17], [4.42, 2.166, 9.217], [-0.836, 9.89, 9.217], [1.962, 3.548, 9.325], [4.414, 11.272, 9.325], [2.243, 5.787, 9.659], [4.695, 13.51, 9.659], [0.08, 1.859, 9.786], [2.531, 9.582, 9.786], [4.093, 7.111, 9.885], [-1.162, 14.834, 9.885], [5.788, 5.578, 10.058], [0.533, 13.301, 10.058], [2.27, 1.581, 10.4], [4.724, 9.293, 10.401], [-1.283, 7.728, 10.614], [1.15, 15.485, 10.6], [0.28, 5.271, 10.73], [2.753, 12.984, 10.652], [5.832, 1.357, 10.788], [0.584, 9.091, 10.829], [6.084, 3.607, 11.177], [0.884, 11.299, 11.106], [3.662, 4.972, 11.228], [-1.542, 12.659, 11.217], [1.951, 7.296, 11.369], [4.445, 15.082, 11.306], [4.006, 2.323, 11.704], [-1.296, 9.95, 11.831], [1.668, 3.171, 12.038], [4.114, 10.901, 11.949], [5.893, 5.8, 12.294], [0.89, 13.601, 12.242], [1.815, 0.519, 12.343], [4.294, 8.135, 12.34], [7.148, 1.897, 12.6], [1.988, 9.606, 12.675], [-0.203, 4.155, 12.896], [2.271, 11.887, 12.871], [5.391, 0.214, 12.938], [0.104, 7.974, 12.936], [1.745, 5.349, 13.218], [4.099, 13.269, 13.036], [3.534, 3.944, 13.263], [-1.838, 11.665, 13.303], [2.237, 7.576, 13.633], [4.775, 15.33, 13.533], [3.944, 6.118, 14.1], [-1.253, 13.825, 13.679], [5.559, 3.831, 14.23], [0.279, 11.462, 13.642], [5.854, 7.506, 13.851], [0.608, 15.22, 13.812], [3.464, 1.97, 14.058], [-1.559, 9.69, 14.458], [0.382, 2.99, 14.717], [3.905, 11.354, 14.523], [-0.471, 5.802, 14.318], [1.883, 13.469, 14.529], [1.553, 0.637, 14.923], [3.879, 8.65, 14.722], [4.954, 17.522, 16.51], [2.729, 19.365, 16.477], [7.162, 15.5, 16.799], [3.604, 25.247, 16.524], [0.5, 21.316, 16.679], [1.294, 27.171, 16.529], [5.86, 23.294, 16.892], [-1.083, 29.066, 16.578], [1.578, 30.04, 16.753], [2.234, 16.465, 16.644], [3.933, 28.105, 16.665], [3.177, 22.373, 16.817], [7.801, 18.579, 16.711], [0.769, 24.202, 16.617], [5.547, 20.538, 16.711], [6.281, 26.12, 16.69], [-0.056, 30.331, 18.964], [8.237, 16.845, 18.91], [2.282, 28.428, 18.939], [1.408, 22.654, 18.925], [5.996, 18.756, 18.833], [6.861, 24.57, 18.981], [3.757, 20.7, 18.857], [4.574, 26.48, 18.916], [5.453, 15.894, 18.896], [3.262, 17.784, 18.849], [4.997, 29.328, 18.93], [4.098, 23.643, 18.953], [1.043, 19.737, 18.908], [1.866, 25.526, 18.833], [6.477, 21.629, 18.968], [-0.429, 27.451, 18.866], [3.826, 16.167, 21.182], [1.549, 18.098, 21.182], [3.3, 29.683, 21.182], [2.424, 23.89, 21.182], [6.979, 20.029, 21.182], [0.147, 25.821, 21.182], [4.702, 21.959, 21.182], [5.577, 27.752, 21.182], [6.541, 17.132, 21.182], [4.264, 19.063, 21.182], [6.015, 30.648, 21.182], [5.139, 24.856, 21.182], [1.987, 20.994, 21.182], [2.862, 26.786, 21.182], [7.417, 22.925, 21.182], [0.585, 28.717, 21.182], [4.847, 17.417, 23.49], [2.569, 19.348, 23.49], [7.124, 15.486, 23.49], [3.445, 25.14, 23.49], [0.292, 21.278, 23.49], [1.167, 27.071, 23.49], [5.722, 23.209, 23.49], [-1.11, 29.002, 23.49], [1.605, 29.967, 23.49], [2.132, 16.451, 23.49], [3.882, 28.036, 23.49], [3.007, 22.244, 23.49], [7.562, 18.382, 23.49], [0.73, 24.174, 23.49], [5.284, 20.313, 23.49], [6.16, 26.105, 23.49]]}, "run_times": ["search of a film's placings with PET-MAD (160 atoms): 158 s on 16 vCPUs (AMD EPYC).", "r²SCAN+rVV10 relaxation of a slab, 5 runs (64 to 160 atoms): 39 to 1,206 s each on 16 vCPUs (AMD EPYC, Intel Xeon).", "r²SCAN+rVV10 levels of a slab (160 atoms): 126 s on 16 vCPUs (AMD EPYC)."]}